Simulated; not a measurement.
{"formula": "C9H7BrN2O4", "space_group": "P2_1", "property": "band gap under pressure", "method": {"name": "r²SCAN+rVV10, from cells of slightly less and more volume with the shape and atoms relaxed, at 0 K", "program": "dft", "known_error": "In our tests of r²SCAN on nine mostly stiff crystals without moments, the gap's dE/d ln V was on average 1.0 eV from the measured one and its dE/dP 7 meV per GPa, though a soft crystal's error per GPa can be many times that."}, "notes": ["Its molecules, chains or layers are only weakly bound to one another, so the modulus, and any slope per GPa, is rough.", "The remaining notes are on the crystal's structure and ground state.", "In a crystal of molecules, the gap in r²SCAN+rVV10 was typically 35 to 45% narrower than by G₀W₀ in our tests."], "structure": {"cell": {"a": 7.343, "b": 6.267, "c": 10.592, "beta": 89}, "sites": [["C", "2a", 0.0937, 0, 0.1243], ["C", "2a", 0.1419, 0.8877, 0.3252], ["C", "2a", 0.1483, 0.7627, 0.4327], ["C", "2a", 0.1741, 0.1916, 0.1967], ["C", "2a", 0.2084, 0.0965, 0.3239], ["C", "2a", 0.2233, 0.8521, 0.541], ["C", "2a", 0.2891, 0.0599, 0.5383], ["C", "2a", 0.2849, 0.1852, 0.4296], ["C", "2a", 0.3394, 0.2855, 0.1277], ["H", "2a", -0.0083, 0.3731, 0.1199], ["H", "2a", 0.0245, 0.6908, 0.1831], ["H", "2a", 0.0948, 0.6016, 0.4341], ["H", "2a", 0.226, 0.7613, 0.6279], ["H", "2a", 0.3049, 0.3203, 0.0298], ["H", "2a", 0.3374, 0.3469, 0.4295], ["H", "2a", 0.3892, 0.4287, 0.174], ["O", "2a", 0.0489, 0.0105, 0.014], ["O", "2a", 0.0383, 0.3512, 0.2057], ["O", "2a", 0.3515, 0.6955, 0.8674], ["O", "2a", 0.4529, 0.9423, 0.1041], ["N", "2a", 0.0738, 0.8362, 0.2063], ["N", "2a", 0.4937, 0.1304, 0.1212], ["Br", "2a", 0.3758, 0.1886, 0.6883]], "relaxed_in": "r²SCAN+rVV10", "starting_structure": "a measured one from the Crystallography Open Database"}, "values": {"gap_slope_with_pressure_meV_per_GPa": -157, "gap_slope_with_log_volume_eV": 1.92, "least_direct_gap_slope_with_log_volume_eV": 1.88, "hydrostatic_bulk_modulus_GPa": 12.2}, "ground_state": {"method": "r²SCAN+rVV10", "program": "dft", "energy_above_hull_meV_per_atom": 386, "band_gap_eV": 2.16, "magnetic_order": "none"}, "notes_on_the_results": {"notes": ["With 2% less and more volume (steps of 0.02 in ln V), and the shape and atoms relaxed, the pressure changes by +0.27 and −0.22 GPa, which is a bulk modulus of 12.2 GPa. Each 1% of volume changes a by 0.36%, b by 0.49% and c by 0.14%, and the angles too.", "The r²SCAN+rVV10 gap changes by −38 meV when squeezed and by +38 meV when stretched, so dE/d ln V is 1.92 eV and dE/dP is −157.4 meV per GPa.", "The least direct gap changes by −37 meV when squeezed and by +38 meV when stretched, so its dE/d ln V is 1.88 eV and its dE/dP is −154.1 meV per GPa.", "The remaining notes are on the crystal's structure and ground state.", "Its volume ends 7% smaller than in the measured structure from which it began. The calculation leaves out thermal and zero-point expansion."]}, "run_times": {"this_property": ["r²SCAN+rVV10 relaxation in a fixed cell, 9 runs (46 atoms, 80 k-points): from 40 s (1 step) to 2.7 min (12 steps) on 16 vCPUs (Intel Xeon), summing to 16 min.", "r²SCAN+rVV10 single point with band energies, 3 runs (46 atoms, bands at 39 k-points): from 18 s to 29 s (both of those: 18 k-points) on 16 vCPUs (Intel Xeon), summing to 69 s.", "Together these used 4.6 vCPU-hours."]}}